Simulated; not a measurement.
{"formula": "EuB3O6", "space_group": "C2/c", "property": "magnetic ground state among collinear orders", "method": {"name": "r²SCAN", "program": "dft", "known_error": "On compounds whose moments are Eu's in our tests, it told rightly whether a magnet has a net moment or is an antiferromagnet in 40 of 65, gave a net moment to 25 of the 51 antiferromagnets, and gave moments to all 6 that have no magnetic order. Its competing phases and elements may have used one too. Put on one zero, their energies agreed within 0.13 meV per atom in nine of ten, but about one magnetic run in fifty ended in another state."}, "notes": ["The moments are spins alone, and a site's is that within a sphere whose radius is about 0.4 of its atom's shortest bond.", "A label such as O3 counts that element's sites, in the structure's order.", "r²SCAN puts Eu's filled 4f levels too high, which narrows the gap of a compound of divalent Eu or closes it, and its volume can be 5% too small. It also binds trivalent Eu too weakly, by about 0.6 eV for each Eu atom beyond its usual error, in our test against measurement.", "Beside the open 4f shell of trivalent Ce, Eu or Yb, the gap in r²SCAN usually opens at the 4f levels, and was 4 to 8 times too narrow in our tests on five oxides."], "caution": "Some of these results are doubtful; see the notes after them.", "values": {"magnetic_order": "ferromagnetic", "kind_of_order_is_decided_in_this_method": false, "net_moment_μB_per_formula_unit": 6.0, "magnetisation_T": 0.7, "site_moments_μB": {"Eu": 5.97, "O3": -0.03}, "list_of_orders": [{"order": "parallel spins", "energy_meV_per_magnetic_atom": 0}, {"order": "spins opposed in all of the Eu–Eu pairs at 3.97 Å, all at 4.70 Å and none at 6.37 Å", "energy_meV_per_magnetic_atom": 0.5}, {"order": "spins opposed in half of the Eu–Eu pairs at 3.97 Å, none at 4.70 Å and half at 6.37 Å", "energy_meV_per_magnetic_atom": 0.6}, {"order": "spins opposed in none of the Eu–Eu pairs at 3.97 Å, half at 4.70 Å and half at 6.37 Å", "energy_meV_per_magnetic_atom": 0.6}]}, "structure": {"cell": {"a": 9.807, "b": 8.146, "c": 6.275, "beta": 126.86}, "sites": [["Eu", "4e", 0, 0.2147, 0.25], ["B", "4e", 0, 0.7717, 0.25], ["B", "8f", 0.2326, 0.4339, 0.0935], ["O", "8f", 0.1005, 0.323, 0.9946], ["O", "8f", 0.1027, 0.1219, 0.7062], ["O", "8f", 0.2146, 0.4102, 0.5159]], "relaxed_in": "r²SCAN", "starting_structure": "a measured one from the Crystallography Open Database"}, "ground_state": {"method": "r²SCAN", "program": "dft", "energy_above_hull_meV_per_atom": 19}, "notes_on_the_results": {"notes": ["By their coarse meshes of k-points, the list's energies can be several meV off.", "The lowest orders that were compared lie within 1 meV per magnetic atom of each other, so in this method the crystal would order only below about 10 K, if at all, unless other pairs of spins couple more strongly.", "In a separate calculation of its elastic constants at 0 K, a strain lowered the structure's energy, so it came out mechanically unstable. These values are for it undistorted.", "Its Eu has a moment of about 6 μB, which marks it as trivalent, or nearly so. The real trivalent ion has no moment in its ground state, since its orbital moment, which is left out here, cancels its spin. r²SCAN also puts its one empty majority-spin 4f level at or just above the Fermi level, which closes any real gap or makes it far too narrow.", "The magnetic order is undecided, since the lowest states are too close to rank with confidence. One of them has opposed spins and no net moment, and the values are for another.", "This is the lowest state found from ten collinear starts. The list's distances and energies, per Eu, are from rougher runs with fewer k-points, on the structure relaxed from parallel spins. With the full k-points, and relaxed only where that promised a gain, the best other state lies 0.5 meV per Eu higher. The list leaves out further states, from +0.7 up."]}}